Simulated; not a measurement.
{"formula": "SrCaYBiO6", "space_group": "P222", "property": "relaxed structure and formation energy", "method": {"name": "r²SCAN", "program": "dft", "known_error": "On oxides and halides in our tests, it missed measured formation enthalpies by 0.07 eV per atom and volumes by 1% on average. Its competing phases and elements may have used any of our builds. Put on one zero, their energies agreed within 0.13 meV per atom in nine of ten, but about one magnetic run in fifty ended in another state."}, "notes": ["The values with spin–orbit coupling rest on a further run, with no atom moved. All the others leave it out. In our tests on four compounds of Pb, formation energies lay 0.12 eV per atom below measured enthalpies on average without the coupling, and 0.03 below with it.", "The hull is built from a list of measured and predicted phases of these elements, in the same method. Most of those were relaxed by a learned potential and then loosely by DFT, which in a few left the potential's cell as it was.", "In our tests the cohesive energies of 22 transition metals missed by 0.4 eV per atom on average, and a compound carries its elements' errors in proportion.", "Without spin–orbit coupling, which lowers free atoms of Tl, Pb, Bi and Po, the cohesive energy is too high.", "A label such as Sr1 counts that element's sites, in the structure's order.", "The gap in r²SCAN is typically 20 to 30% too narrow, by our tests."], "caution": "Some of these results are doubtful; see the notes after them.", "values": {"formation_energy_eV_per_atom": -2.633, "energy_above_hull_meV_per_atom": 33, "cohesive_energy_eV_per_atom": 5.37, "band_gap_eV": 2.8, "gap_is_direct": true, "least_direct_gap_eV": 2.8, "density_g_per_cm3": 5.96, "volume_Å3_per_atom": 14.53, "magnetic_order": "none", "formation_energy_with_spin_orbit_eV_per_atom": -2.586, "band_gap_with_spin_orbit_eV": 2.83, "least_direct_gap_with_spin_orbit_eV": 2.83, "dimensions_of_bonding": 3, "is_polar": false, "nearest_neighbours_Å": {"Bi–O": 2.08, "Y–O": 2.21, "Ca–O": 2.33, "Sr–O": 2.49}, "neighbours": {"Sr1 and Sr4": "12 O at 2.81 to 3.07 Å [SrO₁₂ icosahedron]", "Sr2": "8 O (4 at 2.51 and 4 at 2.97 Å) [distorted SrO₈ cube]", "Sr3": "8 O (4 at 2.49 and 4 at 3.08 Å) [4 more O at 3.40 Å]", "Ca1 and Ca3": "8 O (4 at 2.33 to 2.34 and 4 at 3.16 to 3.20 Å) [more O from 3.41 Å]", "Ca2": "8 O (4 at 2.37 and 4 at 3.03 Å) [4 more O at 3.52 Å]", "Ca4": "8 O (4 at 2.39 and 4 at 2.90 Å) [distorted CaO₈ cube]", "Y": "6 O at 2.21 to 2.25 Å [YO₆ octahedron]", "Bi": "6 O (2 at 2.08 and 4 at 2.10 Å) [BiO₆ octahedron]", "O1": "1 Bi at 2.08 Å, 1 Y at 2.21 Å, 2 Sr at 2.49 and 3.07 Å and 1 Ca at 2.90 Å", "O2 and O4": "1 Bi at 2.08 to 2.10 Å, 1 Y at 2.21 to 2.24 Å, 2 Ca (1 at 2.34 to 2.39 and 1 at 3.03 to 3.20 Å) and 1 Sr at 2.81 to 3.00 Å", "O3 and O6": "1 Bi at 2.10 Å, 1 Y at 2.23 to 2.25 Å, 1 Ca at 2.33 to 2.37 Å and 2 Sr at 2.96 to 3.08 Å", "O5": "1 Bi at 2.10 Å, 1 Y at 2.23 Å, 2 Sr at 2.51 and 2.81 Å and 1 Ca at 3.16 Å"}, "shortest_distances_of_other_pairs_Å": {"Ca–Bi": 3.59, "Sr–Bi": 3.59, "Sr–Y": 3.6, "Ca–Y": 3.6}, "lowest_mixture_of_other_formulas": [{"formula": "Sr2YBiO6", "space_group": "P2_1/c", "share_of_atoms": 0.5, "formation_energy_eV_per_atom": -2.67, "structure_is_by_analogy": true}, {"formula": "Ca4Bi2O9", "space_group": "P2_1/c", "share_of_atoms": 0.375, "formation_energy_eV_per_atom": -2.258, "structure_is_by_analogy": true}, {"formula": "Y2O3", "space_group": "Ia-3", "share_of_atoms": 0.125, "formation_energy_eV_per_atom": -3.871, "structure_is_from": "the Materials Project"}], "energy_above_that_mixture_meV_per_atom": 33}, "structure": {"cell": {"a": 8.361, "b": 8.344, "c": 8.33}, "sites": [["Sr", "1a", 0, 0, 0], ["Sr", "1b", 0.5, 0, 0], ["Sr", "1d", 0, 0, 0.5], ["Sr", "1h", 0.5, 0.5, 0.5], ["Ca", "1c", 0, 0.5, 0], ["Ca", "1e", 0.5, 0.5, 0], ["Ca", "1f", 0.5, 0, 0.5], ["Ca", "1g", 0, 0.5, 0.5], ["Y", "4u", 0.2503, 0.2525, 0.7494], ["Bi", "4u", 0.2499, 0.2533, 0.2508], ["O", "4u", 0.0074, 0.2183, 0.2964], ["O", "4u", 0.2186, 0.4925, 0.3149], ["O", "4u", 0.3084, 0.2018, 0.4911], ["O", "4u", 0.1964, 0.301, 0.0087], ["O", "4u", 0.2726, 0.0088, 0.1971], ["O", "4u", 0.4915, 0.2961, 0.198]], "relaxed_in": "r²SCAN", "before_relaxation": {"source": "a calculated one from the Materials Project", "space_group": "P222", "cell": {"a": 8.466, "b": 8.476, "c": 8.478}, "sites": [["Sr", "1a", 0, 0, 0], ["Sr", "1b", 0.5, 0, 0], ["Sr", "1d", 0, 0, 0.5], ["Sr", "1h", 0.5, 0.5, 0.5], ["Ca", "1c", 0, 0.5, 0], ["Ca", "1e", 0.5, 0.5, 0], ["Ca", "1f", 0.5, 0, 0.5], ["Ca", "1g", 0, 0.5, 0.5], ["Y", "4u", 0.2497, 0.2523, 0.7499], ["Bi", "4u", 0.2497, 0.2526, 0.2502], ["O", "4u", 0.0068, 0.2152, 0.2001], ["O", "4u", 0.1941, 0.4932, 0.2959], ["O", "4u", 0.216, 0.2026, 0.4935], ["O", "4u", 0.2935, 0.3076, 0.0076], ["O", "4u", 0.2944, 0.0073, 0.2136], ["O", "4u", 0.4935, 0.2865, 0.2967]]}}, "notes_on_the_results": {"notes": ["DFT reaches this structure both by itself and after a learned potential has taken the relaxation's first steps. No distortion of lower symmetry was looked for, except any that an order of spins or orbitals brings, so the crystal may be unstable against one.", "The crystal's relaxation moved far from the starting structure.", "Through its 12 O, Sr1 shares faces with 4 Y and 4 Bi, edges with 4 Sr and 2 Ca, and corners with 12 Ca. Through their 8 O, Sr2 and Sr3 each share edges with 2 Sr, 4 Ca, 4 Y and 4 Bi, and corners with 4 Sr. Through its 12 O, Sr4 shares faces with 4 Y and 4 Bi, edges with 6 Ca, and corners with 8 Sr and 4 Ca. Through its 8 O, Ca1 shares edges with 2 Sr, 4 Ca, 4 Y and 4 Bi, and corners with 4 Sr. Through their 8 O, Ca2 and Ca4 each share edges with 4 Sr, 2 Ca, 4 Y and 4 Bi, and corners with 4 Sr. Through its 8 O, Ca3 shares edges with 6 Sr, 4 Y and 4 Bi, and corners with 4 Sr. Through its 6 O, Y shares faces with 2 Sr, edges with 2 Sr and 4 Ca, and corners with 6 Bi. Through its 6 O, Bi shares faces with 2 Sr, edges with 2 Sr and 4 Ca, and corners with 6 Y.", "The formation energy is relative to fcc Sr (ferromagnetic in r²SCAN, unlike the real metal; the moments lower that metal by about 8 meV per Sr atom), fcc Ca, hcp Y (ferromagnetic in r²SCAN, unlike the real metal; the moments lower that metal by about 40 meV per Y atom), rhombohedral Bi and O₂ molecules.", "Another structure of this formula, one from the Materials Project in space group P-1, lies 30 meV per atom below the crystal. That structure has a formation energy of −2.662 eV per atom and 14.3 Å³ per atom, and is listed with 20 atoms in its primitive cell. On its own mesh of k-points, that structure's gap is 2.8 eV in r²SCAN.", "No moments survive from a start with parallel spins.", "The band gap is direct, at Γ."]}, "run_times": {"relaxation_and_ground_state": ["The learned potential PET-MAD, first guess at the structure, which DFT may not use (40 atoms): 24 s on 4 vCPUs (AMD EPYC).", "r²SCAN single point, 3 runs (40 atoms): from 22 s (3×3×3 k-mesh, spin-polarised) to 36 s (96 k-points) on 16 vCPUs (Intel Xeon), summing to 94 s.", "r²SCAN single point (40 atoms, 3×3×3 k-mesh): 46 s on 4 vCPUs (Intel Xeon).", "r²SCAN relaxation, 2 runs (40 atoms, 3×3×3 k-mesh): 21 s (4 steps) and 45 s (12 steps) on 16 vCPUs (Intel Xeon).", "r²SCAN single point with band energies, 2 runs (40 atoms, 3×3×3 k-mesh): 34 s (bands at 4 k-points) and 2.1 min (bands at 42 k-points) on 16 vCPUs (Intel Xeon).", "r²SCAN+SOC single point with band energies (40 atoms, 3×3×3 k-mesh, bands at 10 k-points): 2.3 min on 16 vCPUs (Intel Xeon).", "Together these used 2.1 vCPU-hours."]}}